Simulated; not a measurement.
{"film": "amorphous In–Ga oxide (In:Ga = 1:5)", "defect": "one H in an oxygen vacancy", "series": "Single H atoms in oxygen vacancies in amorphous In–Ga oxide (In:Ga = 1:5), from site to site", "method": "Plane-wave PAW DFT in our DFT code, at the one k-point (¼, ¼, ¼) and at the film's own fixed lattice. r²SCAN found the structures, with the middle of a smooth cutoff at 330 eV in the searches and then at 540 eV. HSE06, DD-PBE0 and HISS are single points at those structures, at 510 eV. DD-PBE0 has 1/ε∞ = 0.298 of exact exchange, by the film's calculated ε∞, and HISS is a double range-separated hybrid. An even number of electrons was relaxed without spin, and then tested for a lower magnetic state in r²SCAN, but in the hybrids only at saddles with a narrow gap. \"HSE06, relaxed\" is no single point, but has each structure converged again in HSE06. At each charge DFT relaxed starting structures about the site, and for a full shell that stayed there a learned potential proposed more. The lowest form at the site was taken, which needn't be the lowest in the cell. Where hops were searched, it then settled, step by step, into any lower minimum that it reaches with its electrons kept, either over less than 0.2 eV or, if that minimum is no hop away, by a way no higher than its lowest hop. Values are for the settled form unless they say otherwise. Only forms with the H on metal were searched, and a hydroxyl beside trapped electrons may lie lower. Further electrons count as the defect's if a metal within 4.2 Å of the H has a good share of them, so their trap may be a new bond beside it. Some starts at −1 moved metals or an O by 1 to 3 Å to make room for one, and how fast such a form arises is unknown. The learned potential followed up only the first round of those starts, and only where that gave a new or lower form. A formation energy has the Fermi level at the conduction edge, counts O from ½O₂ and H from ½H₂ at rest, and has Kumagai and Oba's correction for a charge's images. A level (q/q′) is the Fermi level at which those charges tie. Levels are counted from the same method's conduction edge in the perfect cell, with its atoms at rest, so a negative one is in the gap and a positive one in the band. That edge is at Γ, from a 2×2×2 mesh. Electrons that spread over more than a quarter of the atoms are the band's, and give no value. Atoms' shares and charges, lengths and harmonic wavenumbers are r²SCAN's. A free energy adds the ideal gas and three modes for each atom that comes or goes, and no other change in the film's vibrations or edges. To see whether the glass itself had relaxed, each full shell's form was undone, with any missing O put back in the best of up to 25 holes. A form one hop away wasn't, and may include such a gain. It's the end of one of the lowest few hops, and others may end lower. In, Ga and Zn count as bonded to O within 2.65, 2.35 and 2.5 Å, and to H within 2.45, 2.2 and 2.25. A bond to O is broken or made if it passes that by 0.15 Å on both sides. Coordinates are in Å from the O, the vacant site, the H or the middle of two H.", "film's_making": "The film is modelled by 8 cubic, periodic and stoichiometric cells of 180 atoms, with no surface and no hydrogen of their own. A learned potential cooled each from a melt, at 10 K/ps from 1,900 to 700 K, at no pressure. r²SCAN relaxed the cells to zero pressure, though a cube keeps a shear stress of about 1 GPa, and aged them: it put a vacancy (neutral, and +2) or a proton at each O, or a hydride beside each metal atom, relaxed, undid that and relaxed again, and kept any form that was over 0.04 eV lower with no O–O or metal–metal bond. A wider search can still find lower ones. A sputtered or ALD film isn't made so, and its structure may differ.", "known_errors": "At 34 sites r²SCAN's search was repeated with twice the effort and another seed. Of their 60 forms, 49 kept their energy within 0.05 eV. Seven came out lower, by up to 0.4 eV (about 30% of r²SCAN's gap), and four higher, by up to 0.75. Forms in five compositions were relaxed again in cells eight times as large, in r²SCAN at the lower cutoff and with no new search. Some bare vacancies then gave their electrons to the band, and fell by 0.4 to 1.5 eV (30% of r²SCAN's gap or more), so the small cell can hold forms that a film wouldn't. They were all three neutral ones whose filled level lay within 0.3 eV of the conduction edge, three of 13 from there to 0.7, and seven of nine at +1 within 0.6, but none of 13 deeper forms. With electrons kept at the defect, 39 levels moved by 0.05 eV (root mean square; 4% of that gap), and 81 formation energies by 0.06, but 20 others, in which more than five atoms move over 0.5 Å, by 0.18 (15%). At the same structures, 16 r²SCAN levels differed in VASP by 0.04 eV, and 40 formation energies by 0.07 (root mean squares; 3 and 5% of the gap). From each method's conduction edge, 29 levels lay on average 0.57 eV higher in r²SCAN than in the RPA with G₀W₀'s edge, and 0.40 higher in HSE06 (19 and 14% of G₀W₀'s gap). DD-PBE0's and HISS's differed from the RPA's by 2 and 5% of it (root mean squares), though their gaps are 17% wider. Those tests were made before starts that rearrange the film were added at −1. With about twice the starts, that form's energy then stayed within 0.05 eV at 11 of 16 sites, fell at two, by up to 0.7 eV (about half of r²SCAN's gap), and rose at three, by up to 0.5. In cells eight times as large, 20 forms with two electrons trapped beside one H were relaxed again too. Five of the nine whose filled level lay over r²SCAN's conduction edge or within 0.3 eV of it gave them to the band, but none of 11 deeper ones. With their electrons kept, their levels moved by 0.05 eV (root mean square; 3% of r²SCAN's gap). ", "lab_check": "We found no measured thermodynamic level or formation energy of this defect in an amorphous film, so those and their trends with composition are unchecked. In crystalline ZnO, r²SCAN makes H on an O site a shallow donor, as is observed. Five of hydrogen's harmonic wavenumbers in crystalline ZnO and In₂O₃ were 5.3% from measured ones in r²SCAN (root mean square, with the stretches' anharmonicity taken out), which just misses our bar of 5%. This defect's two were 8% low and 5% high. HSE06's gap of amorphous InGaZnO₄ is 21% under measured ones, and DD-PBE0's and HISS's are 8 to 9% over.", "cell": {"atoms": "In12 Ga60 O108", "side_Å": 12.96, "film's_density_g/cm³": 5.5}, "site": "cell 5, site 128 (InGa2), an O that was chosen at random, apart from its cell's others", "that_O_in_the_perfect_film": {"its_metals_(and_how_many_O_each_has)": "Ga at 1.82 Å (4 O), Ga at 1.94 Å (5 O), In at 2.08 Å (6 O)", "Bader_charge_e": -1.31, "electron's_potential_energy_over_the_mean_at_O_eV": 0.19, "atoms_within_3.5_Å_xyz": "O 0.00 0.00 0.00; Ga 1.69 0.63 0.29; Ga -0.61 1.34 -1.26; In -1.64 -0.08 1.28; O 1.43 1.72 -1.19; O -2.24 1.20 -0.28; O 0.75 -2.87 0.03; O -0.55 -1.38 2.57; O -1.01 0.34 -2.78; O 2.92 -0.72 0.03; O 2.17 1.17 1.97; Ga 0.29 -2.67 -1.74; O -0.57 2.09 2.36; O -1.48 -2.24 -1.83; Ga 2.38 -2.35 0.65; O -2.67 -2.11 0.79"}, "cell's_gap_eV": {"r²SCAN": 2.15, "HSE06": 3.26, "DD-PBE0": 4.45, "HISS": 4.27, "HSE06, relaxed": 3.32}, "calculated_static_permittivity_in_the_correction": 11.8, "charges": [{"charge": "+1", "starting_structures": "28", "hydrogen_is": "H on metal", "hydrogen": [{"nearest_O_Å": 2.54, "its_metals": "Ga at 1.61 Å (3 O), In at 1.97 Å (5 O)", "Bader_charge_e": -0.46}], "from_the_chosen_site_Å": 0.48, "film's_change": {"furthest_move": "O by 0.35 Å"}, "atoms_within_3.5_Å_xyz": "H 0.00 0.00 0.00; Ga 1.43 0.75 -0.04; In -1.69 0.23 0.97; O 1.04 1.69 -1.59; O -0.68 -1.13 2.19; O 0.55 -2.55 -0.37; O -2.16 1.43 -0.67; Ga -0.83 1.77 -1.93; O 2.73 -0.50 -0.37; O 1.99 1.37 1.58; O -0.74 2.22 1.96; Ga 2.23 -2.15 0.25; Ga 0.12 -2.46 -2.16; In -1.05 -2.94 1.01; O -2.81 -1.81 0.38; O -1.64 -1.96 -2.22; O 2.22 -1.69 2.04", "H's_wavenumbers_cm⁻¹": [1799, 863, 758], "formation_energy_eV": {"r²SCAN": 3.64, "HSE06": 3.74, "DD-PBE0": 4.28, "HISS": 4.36, "HSE06, relaxed": 3.77}, "of_which_the_images'_correction_in_r²SCAN_eV": 0.13, "a_lower_form_one_hop_away": {"hop": "from H on metal to a hydroxyl", "barrier_in_r²SCAN_eV": 1.22, "formation_energy_eV": {"r²SCAN": 3.54, "HSE06": 3.56, "DD-PBE0": 4.14, "HISS": 4.35, "HSE06, relaxed": 3.59}}, "to_add_for_a_free_energy_eV": {"for its H, against 0.05 bar of H₂": {"100 °C": 0.33, "250 °C": 0.45}, "note": "Those two gases can't be in equilibrium together. In H₂, water sets a far lower potential for O, which wasn't calculated."}}, {"charge": "0", "starting_structures": "11, of which 7 gave electrons to the conduction band", "hydrogen_is": "H on metal", "hydrogen": [{"nearest_O_Å": 2.485, "its_metals": "In at 1.81 Å (4 O), In at 2.33 Å (5 O)", "Bader_charge_e": -0.39}], "trapped_electrons": {"of_the_highest_filled_level": "Ga with 3 O has 31% (and gains 0.55 e), In with 4 O has 7% (and gains 0.29 e)", "closest_of_those_metals": "Ga–In at 2.95 Å, against 3.54 in the perfect film"}, "from_the_chosen_site_Å": 1.31, "film's_change": {"furthest_move": "O by 0.84 Å", "move_over_0.5_Å": "3 O and 1 Ga", "bonds_broken": "1 In–O and 2 Ga–O", "bonds_made": "3 Ga–O"}, "trapped_electrons'_Kohn–Sham_level_eV": {"r²SCAN": -0.57, "HSE06": -1.17, "DD-PBE0": -2.23, "HISS": -1.82, "HSE06, relaxed": -1.24}, "formation_energy_eV": {"r²SCAN": 5.25, "HSE06": 5.06, "DD-PBE0": 5.09, "HISS": 5.29, "HSE06, relaxed": 5.07}}, {"charge": "−1", "starting_structures": "106, of which 38 gave electrons to the conduction band and 9 went to another place or bonding", "hydrogen_is": "H on metal", "hydrogen": [{"nearest_O_Å": 2.722, "its_metals": "Ga at 1.63 Å (3 O), In at 2.03 Å (5 O)", "Bader_charge_e": -0.45}], "trapped_electrons": {"of_the_highest_filled_level": "Ga with 3 O has 20% (and gains 0.64 e), Ga with 3 O has 19% (and gains 0.63 e)", "closest_of_those_metals": "Ga–Ga at 2.40 Å, against 3.32 in the perfect film"}, "from_the_chosen_site_Å": 0.28, "film's_change": {"furthest_move": "O by 1.59 Å", "move_over_0.5_Å": "5 O, 2 Ga and 1 In", "bonds_broken": "2 In–O and 5 Ga–O", "bonds_made": "5 In–O and 4 Ga–O"}, "atoms_within_3.5_Å_xyz": "H 0.00 0.00 0.00; Ga 1.19 1.10 -0.11; In -1.73 0.05 1.06; O -0.65 -1.18 2.37; O 0.31 2.51 -1.04; O -2.40 1.29 -0.46; O 0.72 -2.64 -0.49; O 1.93 1.38 1.55; O 2.41 0.70 -1.37; O -0.79 2.00 2.09; Ga -1.34 2.01 -1.85; O -1.17 0.37 -2.84; In -0.60 -3.09 1.13; O 3.21 -0.96 0.51; O -2.58 -2.13 0.62; Ga 2.33 -2.49 0.35", "H's_wavenumbers_cm⁻¹": [1675, 906, 709], "trapped_electrons'_Kohn–Sham_level_eV": {"r²SCAN": -1.51, "HSE06": -2.3, "DD-PBE0": -3.39, "HISS": -3.04, "HSE06, relaxed": -2.32}, "formation_energy_eV": {"r²SCAN": 4.86, "HSE06": 4.69, "DD-PBE0": 4.3, "HISS": 4.75, "HSE06, relaxed": 4.66}, "of_which_the_images'_correction_in_r²SCAN_eV": 0.1, "to_add_for_a_free_energy_eV": {"note": "Those two gases can't be in equilibrium together. In H₂, water sets a far lower potential for O, which wasn't calculated."}}], "level_(+1/−1)_from_the_conduction_edge_eV": {"r²SCAN": 0.61, "HSE06": 0.48, "DD-PBE0": 0.01, "HISS": 0.2, "HSE06, relaxed": 0.44}, "that_level_with_the_lower_forms_one_hop_away_eV": {"r²SCAN": 0.66, "HSE06": 0.56, "DD-PBE0": 0.08, "HISS": 0.2, "HSE06, relaxed": 0.53}, "stable_charge_at_the_conduction_edge,_before_any_hop": {"r²SCAN": "+1", "HSE06": "+1", "DD-PBE0": "+1", "HISS": "+1", "HSE06, relaxed": "+1"}, "those_methods_agree_on_it": true, "formation_energy_of_this_site's_vacancy_with_no_H,_before_any_settling_elsewhere,_by_charge_eV": {"+2": {"r²SCAN": 4.35, "HSE06": 4.56, "DD-PBE0": 5.59, "HISS": 5.52, "HSE06, relaxed": 4.69}, "0": {"r²SCAN": 3.49, "HSE06": 3.25, "DD-PBE0": 3.33, "HISS": 3.61, "HSE06, relaxed": 3.25}}, "energy_of_filling_it_from_H₂,_for_each_H,_with_electrons_at_the_conduction_edge_eV": {"from charge 0 to +1": {"r²SCAN": 0.15, "HSE06": 0.49, "DD-PBE0": 0.95, "HISS": 0.75, "HSE06, relaxed": 0.52}, "from charge +2 to +1": {"r²SCAN": -0.72, "HSE06": -0.82, "DD-PBE0": -1.31, "HISS": -1.16, "HSE06, relaxed": -0.92}}, "notes": ["At charge 0, in r²SCAN, the highest filled level lies over the conduction edge or within 0.6 eV of it, so in a larger cell the band may take its electrons.", "At charge −1, the film doesn't go back once the defect is undone, but in r²SCAN stays 0.24 eV over where it began."], "note_on_the_runs": "A run of rough relaxations has up to four, with the time of all and the steps of the longest.", "run_times": ["rough r²SCAN relaxations of a search, in our DFT code, 7 runs (180 atoms): 43 to 277 s each on 8 vCPUs (AMD EPYC).", "relaxations with a learned potential, and not DFT, 2 runs (180 atoms): 6 to 7 s each on one shared H100.", "rough r²SCAN relaxations of a search, in our DFT code, 68 runs (180 atoms): 78 to 3,301 s each on 4 vCPUs (AMD EPYC, AMD EPYC 9755, Intel Xeon).", "r²SCAN relaxation and single point, in our DFT code, 6 runs (180 atoms): 201 to 807 s each on 8 vCPUs (AMD EPYC, AMD EPYC 9755, Intel Xeon).", "single points in HSE06, DD-PBE0, HISS, with the search for lower states, in our DFT code, 5 runs (180 atoms): 38 to 137 s each on one H100.", "HSE06 relaxation and single point, in our DFT code, 5 runs (180 atoms): 22 to 56 s each on one H100.", "r²SCAN force constants by finite differences, in our DFT code, 3 runs (180 atoms): 253 to 548 s each on 8 vCPUs (AMD EPYC, AMD EPYC 9755, Intel Xeon).", "the molecule O₂ in each method, in our DFT code (2 atoms): 52 s on one H200.", "the molecule H₂ in each method, in our DFT code (2 atoms): 52 s on one H200.", "single points in r²SCAN, HSE06, DD-PBE0, HISS, with the search for lower states, in our DFT code (180 atoms): 133 s on one H100.", "single points in HSE06, with the search for lower states, in our DFT code (180 atoms): 40 s on one H100."]}